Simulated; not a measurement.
{"formula": "Fe11O12", "space_group": "P-1", "property": "electronic permittivity and Born charges", "method": {"name": "HSE06 perturbation theory, with the ions held, on the structure from r²SCAN+U (U = 2.5 eV on Fe), in its magnetic order", "program": "dft", "known_error": "In our tests of HSE06 on 15 magnetic insulators, beside four in which it gave no value or didn't finish, the electronic permittivity was typically 6% from the measured one, and no crystal's mean error was much over 10%, except in two compounds of Eu, whose values were 20 and 51% too high."}, "notes": ["The indices and the reflectance, at normal incidence, hold well below the gap and above the vibrations, and the polarisability is by Clausius and Mossotti's relation. A single permittivity is a mean over directions, and the single index and the reflectance follow from the mean electronic permittivity. The principal indices are listed lowest first, and the birefringence is their spread.", "Tensors have x along a and y in the plane of a and b, and a Born tensor is that of the atom at its site's listed position, with a row for each direction of the field. An element's sites are numbered in the structure's order.", "The structure's stability wasn't tested in HSE06.", "The remaining notes are on the crystal's structure and ground state.", "In our tests on oxides, the gap in r²SCAN with a U missed measured ones by 0.5 eV on average, and was about as often too wide as too narrow.", "r²SCAN+U can choose the wrong magnetic order, or give one to a crystal that really has none."], "caution": "Some of these results are doubtful; see the notes after them.", "structure": {"cell": {"a": 6.153, "b": 6.776, "c": 6.714, "alpha": 72.2, "beta": 63.88, "gamma": 76.33}, "sites": [["Fe", "1a", 0, 0, 0], ["Fe", "2i", 0.0908, 0.3165, 0.1711], ["Fe", "2i", 0.1719, 0.6724, 0.3316], ["Fe", "2i", 0.2678, 0.9974, 0.4784], ["Fe", "2i", 0.3375, 0.3247, 0.6823], ["Fe", "2i", 0.4074, 0.6807, 0.8423], ["O", "2i", 0.0568, 0.6566, 0.0777], ["O", "2i", 0.0848, 0.9947, 0.2646], ["O", "2i", 0.2276, 0.3453, 0.4137], ["O", "2i", 0.2946, 0.6639, 0.5949], ["O", "2i", 0.3824, 0.9866, 0.7466], ["O", "2i", 0.4549, 0.358, 0.9158]], "relaxed_in": "r²SCAN+U (U = 2.5 eV on Fe)", "starting_structure": "a calculated one from the Materials Project"}, "values": {"electronic_permittivity": 5.72, "refractive_index": 2.39, "principal_refractive_indices": [2.255, 2.413, 2.499], "birefringence": 0.244, "reflectance_below_the_gap": 0.168, "electronic_polarisability_Å3_per_formula_unit": 34.7, "electronic_permittivity_tensor": [[5.38, -0.35, 0.13], [-0.35, 5.54, 0.04], [0.13, 0.04, 6.22]], "born_charges_e": [{"site": "Fe1", "mean": 1.86, "tensor": [[1.79, 0.45, 0.52], [0.4, 1.31, -0.04], [0.61, -0.03, 2.49]]}, {"site": "Fe2", "mean": 2.35, "tensor": [[2.41, 0.09, 0], [0.11, 2.69, -0.44], [-0.02, -0.43, 1.94]]}, {"site": "Fe3", "mean": 2.19, "tensor": [[2.19, -0.27, 0.04], [-0.24, 2.82, -0.03], [0.09, -0.07, 1.57]]}, {"site": "Fe4", "mean": 2.04, "tensor": [[2.3, 0.1, -0.56], [0, 1.79, 0.17], [-0.5, 0.32, 2.03]]}, {"site": "Fe5", "mean": 2.42, "tensor": [[2.32, 0.28, 0.25], [0.34, 2.28, 0.2], [0.32, 0.11, 2.67]]}, {"site": "Fe6", "mean": 4.09, "tensor": [[3.77, -0.55, 0.21], [-0.56, 3.95, -0.22], [0.22, -0.2, 4.57]]}, {"site": "O1", "mean": -2.25, "tensor": [[-2.39, 0.09, 0.04], [-0.12, -2.31, 0.23], [-0.14, 0.06, -2.05]]}, {"site": "O2", "mean": -2.25, "tensor": [[-2.18, -0.1, -0.31], [0, -2.44, 0.1], [-0.32, -0.08, -2.14]]}, {"site": "O3", "mean": -2.55, "tensor": [[-2.4, 0.18, 0.23], [0.16, -2.56, -0.15], [0.27, 0.01, -2.67]]}, {"site": "O4", "mean": -2.44, "tensor": [[-2.31, -0.01, -0.25], [-0.18, -2.33, -0.15], [-0.43, 0.03, -2.69]]}, {"site": "O5", "mean": -2.16, "tensor": [[-2.03, -0.19, 0.46], [0.16, -2.26, 0.18], [0.29, 0.26, -2.2]]}, {"site": "O6", "mean": -2.37, "tensor": [[-2.59, 0.15, -0.39], [0.13, -2.27, 0.14], [-0.09, 0.03, -2.26]]}]}, "ground_state": {"method": "r²SCAN+U", "program": "dft", "energy_above_hull_meV_per_atom": 40, "magnetic_order": "antiferromagnetic"}, "notes_on_the_results": {"notes": ["Where the gap without exact exchange is narrow or closed, as it is here, HSE06's electronic permittivity can be far off.", "The remaining notes are on the crystal's structure and ground state.", "The lowest calculated mixture of competing phases rests on the fitted energy of Fe, with which that metal's compounds are usually off by 0.1 eV for each of its atoms, and seldom by over 0.3. Alloys and other metal-rich compounds of Fe are left out in r²SCAN+U, and one of them might lower the mixture."]}, "run_times": {"this_property": ["HSE06 single point (46 atoms, 18 k-points, spin-polarised): 82 min on 16 vCPUs (AMD EPYC).", "HSE06 DFPT permittivity and Born charges with their ground state (46 atoms, 18 k-points, further k-points of its own for the field's response, spin-polarised): 50 min on 32 vCPUs (AMD EPYC).", "Together these used 49 vCPU-hours."]}}